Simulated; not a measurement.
{"formula": "Rb3Sr2NpO6", "space_group": "C2/m", "property": "orbital make-up of the electronic states", "method": {"name": "r²SCAN+U (U = 1 eV on Np), with Löwdin's projections of the states", "program": "dft", "known_error": "We haven't tested it with a U on an f shell, and without a U another choice of orbitals often changes a share by 10 to 60% of itself, and typically moves a centre by 0.1 eV, or by 0.3 for an early metal's d and 0.7 for a metal's p."}, "notes": ["The DFT code projects the states on free atoms' orbitals, made orthogonal by Löwdin's method, and our own script averages over energy, so counts and shares are approximate.", "A shell's centre is the mean energy of the middle 80% of its filled states, over all its element's atoms, and its marks are the means around their 10% and 90% points. Its count includes its share of the bonds, so a formally empty shell has one too.", "What a shell has below the lowest energy that is counted, as in the 2s bands of N, O and F, is left out, so its count can be short.", "Energies are from the valence-band top, and states are counted down to −12 eV, or −17 for Rb 4p. A shell may have gaps between its marks, so its centre is a mean and needn't be a level. Weight in a distant band can pull a mark far out, and the centre too.", "The U lowers the filled states of the shell that it acts on and raises the empty ones, so these figures depend on its size.", "In reality the 5f states of Np are much changed by spin–orbit coupling and by correlation, which are left out, so their figures are only a rough guide.", "The shares of the highest filled and the lowest empty state are means over any states that are degenerate with them. Those within 0.3 eV can differ, since a flatter band nearby can outweigh that state.", "The rest of the states lies in shells that aren't named, such as most elements' outer s, or in no orbital, as between the atoms. Most metals' empty p shells aren't projected on, so their neighbours' counts and shares take in part of that weight.", "The empty d shell of Sr is projected on for the shares, and not for the counts.", "The d shells of Sr and Np are wide enough to take in part of the neighbours' states, so their weight in the filled states can be too high.", "These states are calculated without spin–orbit coupling, which would split Rb 4p.", "The remaining notes are on the crystal's structure and ground state.", "The ground state's moments on neptunium are the spins alone, without the orbital moments that spin–orbit coupling brings. The real moments on neptunium, and their order, may be quite different, or they may vanish.", "With spin–orbit coupling a gap in r²SCAN+U is usually too narrow, so it needn't be nearer the real one than the gap without.", "r²SCAN+U can choose the wrong magnetic order, or give one to a crystal that really has none."], "caution": "The crystal's structure or ground state is in some doubt; see the notes after the results.", "values": {"filled_shells": {"Rb 4p": {"electrons_per_atom": 5.9, "centre_eV": -11.52, "lower_mark_eV": -12.1, "upper_mark_eV": -11.2}, "Np 6d": {"electrons_per_atom": 1.7, "centre_eV": -3.46, "lower_mark_eV": -3.8, "upper_mark_eV": -2.9}, "Np 5f": {"electrons_per_atom": 3.6, "centre_eV": -1.6, "lower_mark_eV": -2.8, "upper_mark_eV": -0.1}, "O 2p": {"electrons_per_atom": 5.1, "centre_eV": -2.57, "lower_mark_eV": -3.6, "upper_mark_eV": -1.7}}, "shares_within_0.3_eV_of_the_valence_band_top_percent": {"Np 5f": 72, "O 2p": 24, "Sr 4d": 1, "the rest": 2}, "shares_within_0.3_eV_of_the_conduction_band_bottom_percent": {"Np 5f": 79, "O 2p": 13, "Sr 4d": 3, "the rest": 5}, "shares_of_the_highest_filled_state_percent": {"Np 5f": 69, "O 2p": 28, "Sr 4d": 1, "the rest": 2}, "shares_of_the_lowest_empty_state_percent": {"Np 5f": 66, "O 2p": 10, "the rest": 23}, "other_spins_edge_below_the_valence_band_top_eV": 1.52, "other_spins_edge_above_the_conduction_band_bottom_eV": 0.61, "top_and_bottom_have_opposite_spins": false}, "structure": {"cell": {"a": 6.339, "b": 10.903, "c": 6.808, "beta": 107.82}, "sites": [["Rb", "2a", 0, 0, 0], ["Rb", "4g", 0, 0.3308, 0], ["Sr", "4h", 0, 0.1661, 0.5], ["Np", "2d", 0, 0.5, 0.5], ["O", "4i", 0.2694, 0, 0.684], ["O", "8j", 0.2069, 0.3558, 0.6822]], "relaxed_in": "r²SCAN+U (U = 1 eV on Np)", "starting_structure": "a calculated one from the Alexandria database"}, "ground_state": {"method": "r²SCAN+U", "program": "dft", "energy_above_hull_meV_per_atom": 0, "magnetic_order": "ferromagnetic", "kind_of_order_is_decided_in_this_method": false}, "notes_on_the_results": {"notes": ["The highest energy at which Rb 4p holds most of the states is −11.09 eV, and the next band begins 7.10 eV above that.", "The remaining notes are on the crystal's structure and ground state.", "The magnetic order is undecided, since the lowest states are too close to rank with confidence.", "The gap depends on the order: in r²SCAN+U and on the same k-points, another state, with opposed spins and no net moment, has a gap that is 0.08 eV wider.", "The electrons with a U may settle in several states, and this is the lowest that a search found in this cell."]}, "run_times": {"this_property": ["r²SCAN+U single point with density of states, 2 runs (12 atoms, 100 k-points, 1,089-point k-mesh for the density of states, spin-polarised): 38 to 92 s each on 16 vCPUs.", "Of these, the runs added for the analysis of the shells (methods run: r²SCAN+U) used 10 vCPU-minutes.", "Of these, the runs added for the analysis of the band edges (methods run: r²SCAN+U) used 25 vCPU-minutes.", "A calculation may also rest on runs that weren't added for it."]}}